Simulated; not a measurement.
{"series": "the As vacancy in a stack of HfO₂ on GaAs(110), by its depth at interface 1, the upper (110) face of GaAs under HfO₂", "what_changes": "its depth, and with it the local bonds and strain, and the potential of any built-in field, which in a glass is an accident of this small cell", "about": "These values are gathered from the members' own records, and the series may have further members that aren't given here. A pair of members is compared in the methods that have both. The methods disagree on it if two put it in opposite orders, each by more than any stated margin, and it's otherwise too close to tell if one is within that margin. Signs are counted likewise. A percentage is null where the mean size is within the margin. Agreement between methods doesn't show that they're right.", "quantities": [{"quantity": "the level +3/+2, in eV over the valence edge of GaAs", "methods_and_checks": ["Plane-wave PAW DFT, with waves that fade out about a cutoff of 510 eV and end at 561, the one k-point (¼, ¼, ¼) and 0.01 eV of Gaussian smearing. The meta-GGA r²SCAN and the screened hybrid HSE06 each relaxed all the atoms, at a fixed lattice. Each cell is a periodic stack of 200 to 350 atoms or so, and a charge's images are corrected for in a model of layered dielectrics. Each charge has the lowest form that a search found near that site with the charge kept at the defect. Where a level lies outside the stack's gap, one of its charges is only metastable, and may lie several eV over a form that gives its carrier to the bands. A layer's band edges are calculated apart, in the same functional on a k-mesh, and lined up by the potential at its inner atoms. They are the bulk material's, and lack a thin layer's confinement, though a monolayer's are those of the lone sheet. A crystal's have r²SCAN's shift from spin–orbit coupling, which nothing else has, and a glass's lie in the tails of its bands. Against 10 measured levels of dangling bonds at Si and SiC under SiO₂, HSE06 was 0.58 eV off on average (28% of the gap). That failed our check, as it did no better between like cases than predicting no change. On Si its +1/0 levels were on average 0.31 eV too low (28%), and its 0/−1 levels 0.13 eV too high (12%). On SiC those of a C adatom over a second-layer C, which may not be the measured centre, were 2.01 eV too high (62%). Against 46 measured levels of main-group defects in bulk crystals, placed in the middle of such stacks' channels, HSE06 gave a value for 43, and was 0.13 eV off on average (7% of the gap). That missed our marks, but beat predicting no change between like cases. Against 24 measured levels of transition metals placed likewise, HSE06 was 0.18 eV off on average (13% of the gap). That passed our check. Against 9 measured levels in insulators, which are less surely assigned, HSE06 gave a value for 7, and was 0.54 eV off on average (8% of the insulator's calculated gap), mostly too low. That missed our marks, but beat predicting no change between like cases. Against 36 measured valence offsets at insulators, HSE06 was 0.73 eV off on average (36% of their size), mostly too low. That missed our marks, but beat predicting no change between like cases. HSE06's isotropic hyperfine couplings were a median of 22% from 9 measured ones. That missed our marks, but beat predicting no change between like cases. On HfO₂ on GaAs(110): Its faces' As was allowed to bond to the film's metal but not to O, which sets a large dipole. One As atom there is threefold. In HSE06 the film's bands, and probably its defects' levels with them, lie 1.1 eV lower against the channel than on a cation-terminated (001) face, and the barrier for electrons is 1.0 eV in place of 2.1."], "members": [{"member": "7.1 Å into the GaAs from interface 1, the upper (110) face of GaAs under HfO₂ (at As57, which was bonded to four Ga)", "note": "In HSE06 these two charges are never the lowest together. In HSE06's charge −2 and −3 a neighbouring Ga has moved into the vacant site and left its own, which makes another defect. So a level between such a charge and another joins two different defects. In charge −2 the atoms ended in different forms in HSE06 and r²SCAN, so part of their difference is one of structure.", "HSE06": 0.08, "HISS": 0.26, "TASK": -0.09, "r²SCAN": -0.17}, {"member": "5.0 Å into the GaAs from interface 1, the upper (110) face of GaAs under HfO₂ (at As62, which was bonded to four Ga)", "note": "In HSE06 these two charges are never the lowest together. In HSE06's charge −2 and −3 a neighbouring Ga has moved into the vacant site and left its own, which makes another defect. So a level between such a charge and another joins two different defects.", "HSE06": 0.11, "HISS": 0.28, "TASK": -0.12, "r²SCAN": -0.14}, {"member": "0.9 Å into the GaAs from interface 1, the upper (110) face of GaAs under HfO₂ (at As87, which was bonded to three Ga and one Hf)", "note": "In HSE06 these two charges are never the lowest together. In HSE06's charge −2 and −3 a neighbouring Ga has moved into the vacant site and left its own, which makes another defect. So a level between such a charge and another joins two different defects. In HSE06's charge +1, 0, −1, −2 and −3 the stack has rebonded well beyond the defect, and an atom over 5 Å away has moved by over 1 Å. Its energy and levels include that rearrangement. In HSE06's charge +1, 0, −1, −2 and −3 the atoms that have moved or rebonded reach nearly or right across the cell, so that form may need its own periodic images. ", "HSE06": 0.29, "HISS": 0.47, "TASK": 0.03, "r²SCAN": 0.03}], "agreement": {"margin": 0.05, "HISS against HSE06": {"on_each_member's_sign": {"agree": 3, "disagree": 0}, "on_each_pair's_order": {"agree": 2, "disagree": 0, "too_close_to_tell": 1}, "mean_difference": 0.177, "mean_absolute_difference_as_percent_of_the_mean_size": 110.4, "mean_absolute_difference_in_changes_between_members_as_percent_of_their_mean_size": 4.8}, "TASK against HSE06": {"on_each_member's_sign": {"agree": 0, "disagree": 2, "too_close_to_tell": 1}, "on_each_pair's_order": {"agree": 2, "disagree": 0, "too_close_to_tell": 1}, "mean_difference": -0.22, "mean_absolute_difference_as_percent_of_the_mean_size": 137.5, "mean_absolute_difference_in_changes_between_members_as_percent_of_their_mean_size": 42.9}, "r²SCAN against HSE06": {"on_each_member's_sign": {"agree": 0, "disagree": 2, "too_close_to_tell": 1}, "on_each_pair's_order": {"agree": 2, "disagree": 0, "too_close_to_tell": 1}, "mean_difference": -0.253, "mean_absolute_difference_as_percent_of_the_mean_size": 158.3, "mean_absolute_difference_in_changes_between_members_as_percent_of_their_mean_size": 4.8}}}, {"quantity": "the level +3/+1, in eV over the valence edge of GaAs", "methods_and_checks": ["Plane-wave PAW DFT, with waves that fade out about a cutoff of 510 eV and end at 561, the one k-point (¼, ¼, ¼) and 0.01 eV of Gaussian smearing. The meta-GGA r²SCAN and the screened hybrid HSE06 each relaxed all the atoms, at a fixed lattice. Each cell is a periodic stack of 200 to 350 atoms or so, and a charge's images are corrected for in a model of layered dielectrics. Each charge has the lowest form that a search found near that site with the charge kept at the defect. Where a level lies outside the stack's gap, one of its charges is only metastable, and may lie several eV over a form that gives its carrier to the bands. A layer's band edges are calculated apart, in the same functional on a k-mesh, and lined up by the potential at its inner atoms. They are the bulk material's, and lack a thin layer's confinement, though a monolayer's are those of the lone sheet. A crystal's have r²SCAN's shift from spin–orbit coupling, which nothing else has, and a glass's lie in the tails of its bands. Against 10 measured levels of dangling bonds at Si and SiC under SiO₂, HSE06 was 0.58 eV off on average (28% of the gap). That failed our check, as it did no better between like cases than predicting no change. On Si its +1/0 levels were on average 0.31 eV too low (28%), and its 0/−1 levels 0.13 eV too high (12%). On SiC those of a C adatom over a second-layer C, which may not be the measured centre, were 2.01 eV too high (62%). Against 46 measured levels of main-group defects in bulk crystals, placed in the middle of such stacks' channels, HSE06 gave a value for 43, and was 0.13 eV off on average (7% of the gap). That missed our marks, but beat predicting no change between like cases. Against 24 measured levels of transition metals placed likewise, HSE06 was 0.18 eV off on average (13% of the gap). That passed our check. Against 9 measured levels in insulators, which are less surely assigned, HSE06 gave a value for 7, and was 0.54 eV off on average (8% of the insulator's calculated gap), mostly too low. That missed our marks, but beat predicting no change between like cases. Against 36 measured valence offsets at insulators, HSE06 was 0.73 eV off on average (36% of their size), mostly too low. That missed our marks, but beat predicting no change between like cases. HSE06's isotropic hyperfine couplings were a median of 22% from 9 measured ones. That missed our marks, but beat predicting no change between like cases. On HfO₂ on GaAs(110): Its faces' As was allowed to bond to the film's metal but not to O, which sets a large dipole. One As atom there is threefold. In HSE06 the film's bands, and probably its defects' levels with them, lie 1.1 eV lower against the channel than on a cation-terminated (001) face, and the barrier for electrons is 1.0 eV in place of 2.1."], "members": [{"member": "7.1 Å into the GaAs from interface 1, the upper (110) face of GaAs under HfO₂ (at As57, which was bonded to four Ga)", "note": "In HSE06's charge −2 and −3 a neighbouring Ga has moved into the vacant site and left its own, which makes another defect. So a level between such a charge and another joins two different defects. In charge −2 the atoms ended in different forms in HSE06 and r²SCAN, so part of their difference is one of structure.", "HSE06": -0.12, "HISS": 0.1, "TASK": -0.4, "r²SCAN": -0.34}, {"member": "5.0 Å into the GaAs from interface 1, the upper (110) face of GaAs under HfO₂ (at As62, which was bonded to four Ga)", "note": "In HSE06's charge −2 and −3 a neighbouring Ga has moved into the vacant site and left its own, which makes another defect. So a level between such a charge and another joins two different defects.", "HSE06": -0.1, "HISS": 0.13, "TASK": -0.33, "r²SCAN": -0.31}, {"member": "0.9 Å into the GaAs from interface 1, the upper (110) face of GaAs under HfO₂ (at As87, which was bonded to three Ga and one Hf)", "note": "In HSE06's charge −2 and −3 a neighbouring Ga has moved into the vacant site and left its own, which makes another defect. So a level between such a charge and another joins two different defects. In HSE06's charge +1, 0, −1, −2 and −3 the stack has rebonded well beyond the defect, and an atom over 5 Å away has moved by over 1 Å. Its energy and levels include that rearrangement. In HSE06's charge +1, 0, −1, −2 and −3 the atoms that have moved or rebonded reach nearly or right across the cell, so that form may need its own periodic images. ", "HSE06": -0.32, "HISS": -0.17, "TASK": -0.44, "r²SCAN": -0.49}], "agreement": {"margin": 0.05, "HISS against HSE06": {"on_each_member's_sign": {"agree": 1, "disagree": 2}, "on_each_pair's_order": {"agree": 2, "disagree": 0, "too_close_to_tell": 1}, "mean_difference": 0.2, "mean_absolute_difference_as_percent_of_the_mean_size": 111.1, "mean_absolute_difference_in_changes_between_members_as_percent_of_their_mean_size": 36.4}, "TASK against HSE06": {"on_each_member's_sign": {"agree": 3, "disagree": 0}, "on_each_pair's_order": {"agree": 1, "disagree": 0, "too_close_to_tell": 2}, "mean_difference": -0.21, "mean_absolute_difference_as_percent_of_the_mean_size": 116.7, "mean_absolute_difference_in_changes_between_members_as_percent_of_their_mean_size": 72.7}, "r²SCAN against HSE06": {"on_each_member's_sign": {"agree": 3, "disagree": 0}, "on_each_pair's_order": {"agree": 2, "disagree": 0, "too_close_to_tell": 1}, "mean_difference": -0.2, "mean_absolute_difference_as_percent_of_the_mean_size": 111.1, "mean_absolute_difference_in_changes_between_members_as_percent_of_their_mean_size": 22.7}}}, {"quantity": "the level +2/+1, in eV over the valence edge of GaAs", "methods_and_checks": ["Plane-wave PAW DFT, with waves that fade out about a cutoff of 510 eV and end at 561, the one k-point (¼, ¼, ¼) and 0.01 eV of Gaussian smearing. The meta-GGA r²SCAN and the screened hybrid HSE06 each relaxed all the atoms, at a fixed lattice. Each cell is a periodic stack of 200 to 350 atoms or so, and a charge's images are corrected for in a model of layered dielectrics. Each charge has the lowest form that a search found near that site with the charge kept at the defect. Where a level lies outside the stack's gap, one of its charges is only metastable, and may lie several eV over a form that gives its carrier to the bands. A layer's band edges are calculated apart, in the same functional on a k-mesh, and lined up by the potential at its inner atoms. They are the bulk material's, and lack a thin layer's confinement, though a monolayer's are those of the lone sheet. A crystal's have r²SCAN's shift from spin–orbit coupling, which nothing else has, and a glass's lie in the tails of its bands. Against 10 measured levels of dangling bonds at Si and SiC under SiO₂, HSE06 was 0.58 eV off on average (28% of the gap). That failed our check, as it did no better between like cases than predicting no change. On Si its +1/0 levels were on average 0.31 eV too low (28%), and its 0/−1 levels 0.13 eV too high (12%). On SiC those of a C adatom over a second-layer C, which may not be the measured centre, were 2.01 eV too high (62%). Against 46 measured levels of main-group defects in bulk crystals, placed in the middle of such stacks' channels, HSE06 gave a value for 43, and was 0.13 eV off on average (7% of the gap). That missed our marks, but beat predicting no change between like cases. Against 24 measured levels of transition metals placed likewise, HSE06 was 0.18 eV off on average (13% of the gap). That passed our check. Against 9 measured levels in insulators, which are less surely assigned, HSE06 gave a value for 7, and was 0.54 eV off on average (8% of the insulator's calculated gap), mostly too low. That missed our marks, but beat predicting no change between like cases. Against 36 measured valence offsets at insulators, HSE06 was 0.73 eV off on average (36% of their size), mostly too low. That missed our marks, but beat predicting no change between like cases. HSE06's isotropic hyperfine couplings were a median of 22% from 9 measured ones. That missed our marks, but beat predicting no change between like cases. On HfO₂ on GaAs(110): Its faces' As was allowed to bond to the film's metal but not to O, which sets a large dipole. One As atom there is threefold. In HSE06 the film's bands, and probably its defects' levels with them, lie 1.1 eV lower against the channel than on a cation-terminated (001) face, and the barrier for electrons is 1.0 eV in place of 2.1."], "members": [{"member": "7.1 Å into the GaAs from interface 1, the upper (110) face of GaAs under HfO₂ (at As57, which was bonded to four Ga)", "note": "In HSE06 these two charges are never the lowest together. In HSE06's charge −2 and −3 a neighbouring Ga has moved into the vacant site and left its own, which makes another defect. So a level between such a charge and another joins two different defects. In charge −2 the atoms ended in different forms in HSE06 and r²SCAN, so part of their difference is one of structure.", "HSE06": -0.32, "HISS": -0.05, "TASK": -0.71, "r²SCAN": -0.5}, {"member": "5.0 Å into the GaAs from interface 1, the upper (110) face of GaAs under HfO₂ (at As62, which was bonded to four Ga)", "note": "In HSE06 these two charges are never the lowest together. In HSE06's charge −2 and −3 a neighbouring Ga has moved into the vacant site and left its own, which makes another defect. So a level between such a charge and another joins two different defects.", "HSE06": -0.31, "HISS": -0.01, "TASK": -0.54, "r²SCAN": -0.48}, {"member": "0.9 Å into the GaAs from interface 1, the upper (110) face of GaAs under HfO₂ (at As87, which was bonded to three Ga and one Hf)", "note": "In HSE06 these two charges are never the lowest together. In HSE06's charge −2 and −3 a neighbouring Ga has moved into the vacant site and left its own, which makes another defect. So a level between such a charge and another joins two different defects. In HSE06's charge +1, 0, −1, −2 and −3 the stack has rebonded well beyond the defect, and an atom over 5 Å away has moved by over 1 Å. Its energy and levels include that rearrangement. In HSE06's charge +1, 0, −1, −2 and −3 the atoms that have moved or rebonded reach nearly or right across the cell, so that form may need its own periodic images. ", "HSE06": -0.94, "HISS": -0.81, "TASK": -0.91, "r²SCAN": -1.02}], "agreement": {"margin": 0.05, "HISS against HSE06": {"on_each_member's_sign": {"agree": 1, "disagree": 0, "too_close_to_tell": 2}, "on_each_pair's_order": {"agree": 2, "disagree": 0, "too_close_to_tell": 1}, "mean_difference": 0.233, "mean_absolute_difference_as_percent_of_the_mean_size": 44.6, "mean_absolute_difference_in_changes_between_members_as_percent_of_their_mean_size": 27.0}, "TASK against HSE06": {"on_each_member's_sign": {"agree": 3, "disagree": 0}, "on_each_pair's_order": {"agree": 2, "disagree": 0, "too_close_to_tell": 1}, "mean_difference": -0.197, "mean_absolute_difference_as_percent_of_the_mean_size": 41.4, "mean_absolute_difference_in_changes_between_members_as_percent_of_their_mean_size": 66.7}, "r²SCAN against HSE06": {"on_each_member's_sign": {"agree": 3, "disagree": 0}, "on_each_pair's_order": {"agree": 2, "disagree": 0, "too_close_to_tell": 1}, "mean_difference": -0.143, "mean_absolute_difference_as_percent_of_the_mean_size": 27.4, "mean_absolute_difference_in_changes_between_members_as_percent_of_their_mean_size": 15.9}}}, {"quantity": "the level +1/0, in eV over the valence edge of GaAs", "methods_and_checks": ["Plane-wave PAW DFT, with waves that fade out about a cutoff of 510 eV and end at 561, the one k-point (¼, ¼, ¼) and 0.01 eV of Gaussian smearing. The meta-GGA r²SCAN and the screened hybrid HSE06 each relaxed all the atoms, at a fixed lattice. Each cell is a periodic stack of 200 to 350 atoms or so, and a charge's images are corrected for in a model of layered dielectrics. Each charge has the lowest form that a search found near that site with the charge kept at the defect. Where a level lies outside the stack's gap, one of its charges is only metastable, and may lie several eV over a form that gives its carrier to the bands. A layer's band edges are calculated apart, in the same functional on a k-mesh, and lined up by the potential at its inner atoms. They are the bulk material's, and lack a thin layer's confinement, though a monolayer's are those of the lone sheet. A crystal's have r²SCAN's shift from spin–orbit coupling, which nothing else has, and a glass's lie in the tails of its bands. Against 10 measured levels of dangling bonds at Si and SiC under SiO₂, HSE06 was 0.58 eV off on average (28% of the gap). That failed our check, as it did no better between like cases than predicting no change. On Si its +1/0 levels were on average 0.31 eV too low (28%), and its 0/−1 levels 0.13 eV too high (12%). On SiC those of a C adatom over a second-layer C, which may not be the measured centre, were 2.01 eV too high (62%). Against 46 measured levels of main-group defects in bulk crystals, placed in the middle of such stacks' channels, HSE06 gave a value for 43, and was 0.13 eV off on average (7% of the gap). That missed our marks, but beat predicting no change between like cases. Against 24 measured levels of transition metals placed likewise, HSE06 was 0.18 eV off on average (13% of the gap). That passed our check. Against 9 measured levels in insulators, which are less surely assigned, HSE06 gave a value for 7, and was 0.54 eV off on average (8% of the insulator's calculated gap), mostly too low. That missed our marks, but beat predicting no change between like cases. Against 36 measured valence offsets at insulators, HSE06 was 0.73 eV off on average (36% of their size), mostly too low. That missed our marks, but beat predicting no change between like cases. HSE06's isotropic hyperfine couplings were a median of 22% from 9 measured ones. That missed our marks, but beat predicting no change between like cases. On HfO₂ on GaAs(110): Its faces' As was allowed to bond to the film's metal but not to O, which sets a large dipole. One As atom there is threefold. In HSE06 the film's bands, and probably its defects' levels with them, lie 1.1 eV lower against the channel than on a cation-terminated (001) face, and the barrier for electrons is 1.0 eV in place of 2.1."], "members": [{"member": "7.1 Å into the GaAs from interface 1, the upper (110) face of GaAs under HfO₂ (at As57, which was bonded to four Ga)", "note": "In HSE06 these two charges are never the lowest together. In HSE06's charge −2 and −3 a neighbouring Ga has moved into the vacant site and left its own, which makes another defect. So a level between such a charge and another joins two different defects. In charge −2 the atoms ended in different forms in HSE06 and r²SCAN, so part of their difference is one of structure.", "HSE06": 0.74, "HISS": 0.98, "TASK": 0.6, "r²SCAN": 0.48}, {"member": "5.0 Å into the GaAs from interface 1, the upper (110) face of GaAs under HfO₂ (at As62, which was bonded to four Ga)", "note": "In HSE06 these two charges are never the lowest together. In HSE06's charge −2 and −3 a neighbouring Ga has moved into the vacant site and left its own, which makes another defect. So a level between such a charge and another joins two different defects.", "HSE06": 0.79, "HISS": 1.04, "TASK": 0.66, "r²SCAN": 0.53}, {"member": "3.1 Å into the GaAs from interface 1, the upper (110) face of GaAs under HfO₂ (at As77, which was bonded to four Ga)", "note": "In HSE06 these two charges are never the lowest together. In HSE06's charge −3 a neighbouring Ga has moved into the vacant site and left its own, which makes another defect. So a level between such a charge and another joins two different defects. In HSE06's charge +1, 0, −1 and −2 one of the stack's own H atoms has left its bond (As93–H101), which makes another defect. Its energy and levels include that reaction. A cell of twice the area moves HSE06's energy of charge −3 by +0.23 eV, so the values aren't converged to better than that.", "HSE06": 0.79, "HISS": 1.01, "TASK": 0.72, "r²SCAN": 0.52}, {"member": "0.9 Å into the GaAs from interface 1, the upper (110) face of GaAs under HfO₂ (at As87, which was bonded to three Ga and one Hf)", "note": "In HSE06 these two charges are never the lowest together. In HSE06's charge −2 and −3 a neighbouring Ga has moved into the vacant site and left its own, which makes another defect. So a level between such a charge and another joins two different defects. In HSE06's charge +1, 0, −1, −2 and −3 the stack has rebonded well beyond the defect, and an atom over 5 Å away has moved by over 1 Å. Its energy and levels include that rearrangement. In HSE06's charge +1, 0, −1, −2 and −3 the atoms that have moved or rebonded reach nearly or right across the cell, so that form may need its own periodic images. ", "HSE06": 0.83, "HISS": 1.0, "TASK": 0.66, "r²SCAN": 0.52}], "agreement": {"margin": 0.05, "HISS against HSE06": {"on_each_member's_sign": {"agree": 4, "disagree": 0}, "on_each_pair's_order": {"agree": 0, "disagree": 0, "too_close_to_tell": 6}, "mean_difference": 0.22, "mean_absolute_difference_as_percent_of_the_mean_size": 27.9, "mean_absolute_difference_in_changes_between_members_as_percent_of_their_mean_size": null}, "TASK against HSE06": {"on_each_member's_sign": {"agree": 4, "disagree": 0}, "on_each_pair's_order": {"agree": 1, "disagree": 0, "too_close_to_tell": 5}, "mean_difference": -0.128, "mean_absolute_difference_as_percent_of_the_mean_size": 16.2, "mean_absolute_difference_in_changes_between_members_as_percent_of_their_mean_size": null}, "r²SCAN against HSE06": {"on_each_member's_sign": {"agree": 4, "disagree": 0}, "on_each_pair's_order": {"agree": 0, "disagree": 0, "too_close_to_tell": 6}, "mean_difference": -0.275, "mean_absolute_difference_as_percent_of_the_mean_size": 34.9, "mean_absolute_difference_in_changes_between_members_as_percent_of_their_mean_size": null}}}, {"quantity": "the level +1/−1, in eV over the valence edge of GaAs", "methods_and_checks": ["Plane-wave PAW DFT, with waves that fade out about a cutoff of 510 eV and end at 561, the one k-point (¼, ¼, ¼) and 0.01 eV of Gaussian smearing. The meta-GGA r²SCAN and the screened hybrid HSE06 each relaxed all the atoms, at a fixed lattice. Each cell is a periodic stack of 200 to 350 atoms or so, and a charge's images are corrected for in a model of layered dielectrics. Each charge has the lowest form that a search found near that site with the charge kept at the defect. Where a level lies outside the stack's gap, one of its charges is only metastable, and may lie several eV over a form that gives its carrier to the bands. A layer's band edges are calculated apart, in the same functional on a k-mesh, and lined up by the potential at its inner atoms. They are the bulk material's, and lack a thin layer's confinement, though a monolayer's are those of the lone sheet. A crystal's have r²SCAN's shift from spin–orbit coupling, which nothing else has, and a glass's lie in the tails of its bands. Against 10 measured levels of dangling bonds at Si and SiC under SiO₂, HSE06 was 0.58 eV off on average (28% of the gap). That failed our check, as it did no better between like cases than predicting no change. On Si its +1/0 levels were on average 0.31 eV too low (28%), and its 0/−1 levels 0.13 eV too high (12%). On SiC those of a C adatom over a second-layer C, which may not be the measured centre, were 2.01 eV too high (62%). Against 46 measured levels of main-group defects in bulk crystals, placed in the middle of such stacks' channels, HSE06 gave a value for 43, and was 0.13 eV off on average (7% of the gap). That missed our marks, but beat predicting no change between like cases. Against 24 measured levels of transition metals placed likewise, HSE06 was 0.18 eV off on average (13% of the gap). That passed our check. Against 9 measured levels in insulators, which are less surely assigned, HSE06 gave a value for 7, and was 0.54 eV off on average (8% of the insulator's calculated gap), mostly too low. That missed our marks, but beat predicting no change between like cases. Against 36 measured valence offsets at insulators, HSE06 was 0.73 eV off on average (36% of their size), mostly too low. That missed our marks, but beat predicting no change between like cases. HSE06's isotropic hyperfine couplings were a median of 22% from 9 measured ones. That missed our marks, but beat predicting no change between like cases. On HfO₂ on GaAs(110): Its faces' As was allowed to bond to the film's metal but not to O, which sets a large dipole. One As atom there is threefold. In HSE06 the film's bands, and probably its defects' levels with them, lie 1.1 eV lower against the channel than on a cation-terminated (001) face, and the barrier for electrons is 1.0 eV in place of 2.1."], "members": [{"member": "7.1 Å into the GaAs from interface 1, the upper (110) face of GaAs under HfO₂ (at As57, which was bonded to four Ga)", "note": "In HSE06's charge −2 and −3 a neighbouring Ga has moved into the vacant site and left its own, which makes another defect. So a level between such a charge and another joins two different defects. In charge −2 the atoms ended in different forms in HSE06 and r²SCAN, so part of their difference is one of structure.", "HSE06": 0.64, "HISS": 0.93, "TASK": 0.58, "r²SCAN": 0.42}, {"member": "5.0 Å into the GaAs from interface 1, the upper (110) face of GaAs under HfO₂ (at As62, which was bonded to four Ga)", "note": "In HSE06's charge −2 and −3 a neighbouring Ga has moved into the vacant site and left its own, which makes another defect. So a level between such a charge and another joins two different defects.", "HSE06": 0.75, "HISS": 1.05, "TASK": 0.66, "r²SCAN": 0.53}, {"member": "3.1 Å into the GaAs from interface 1, the upper (110) face of GaAs under HfO₂ (at As77, which was bonded to four Ga)", "note": "In HSE06's charge −3 a neighbouring Ga has moved into the vacant site and left its own, which makes another defect. So a level between such a charge and another joins two different defects. In HSE06's charge +1, 0, −1 and −2 one of the stack's own H atoms has left its bond (As93–H101), which makes another defect. Its energy and levels include that reaction. A cell of twice the area moves HSE06's energy of charge −3 by +0.23 eV, so the values aren't converged to better than that.", "HSE06": 0.59, "HISS": 0.86, "TASK": 0.52, "r²SCAN": 0.35}, {"member": "0.9 Å into the GaAs from interface 1, the upper (110) face of GaAs under HfO₂ (at As87, which was bonded to three Ga and one Hf)", "note": "In HSE06's charge −2 and −3 a neighbouring Ga has moved into the vacant site and left its own, which makes another defect. So a level between such a charge and another joins two different defects. In HSE06's charge +1, 0, −1, −2 and −3 the stack has rebonded well beyond the defect, and an atom over 5 Å away has moved by over 1 Å. Its energy and levels include that rearrangement. In HSE06's charge +1, 0, −1, −2 and −3 the atoms that have moved or rebonded reach nearly or right across the cell, so that form may need its own periodic images. ", "HSE06": 0.67, "HISS": 0.89, "TASK": 0.61, "r²SCAN": 0.39}], "agreement": {"margin": 0.05, "HISS against HSE06": {"on_each_member's_sign": {"agree": 4, "disagree": 0}, "on_each_pair's_order": {"agree": 3, "disagree": 0, "too_close_to_tell": 3}, "mean_difference": 0.27, "mean_absolute_difference_as_percent_of_the_mean_size": 40.8, "mean_absolute_difference_in_changes_between_members_as_percent_of_their_mean_size": 51.0}, "TASK against HSE06": {"on_each_member's_sign": {"agree": 4, "disagree": 0}, "on_each_pair's_order": {"agree": 3, "disagree": 0, "too_close_to_tell": 3}, "mean_difference": -0.07, "mean_absolute_difference_as_percent_of_the_mean_size": 10.6, "mean_absolute_difference_in_changes_between_members_as_percent_of_their_mean_size": 19.6}, "r²SCAN against HSE06": {"on_each_member's_sign": {"agree": 4, "disagree": 0}, "on_each_pair's_order": {"agree": 3, "disagree": 0, "too_close_to_tell": 3}, "mean_difference": -0.24, "mean_absolute_difference_as_percent_of_the_mean_size": 36.2, "mean_absolute_difference_in_changes_between_members_as_percent_of_their_mean_size": 39.2}}}, {"quantity": "the level 0/−1, in eV over the valence edge of GaAs", "methods_and_checks": ["Plane-wave PAW DFT, with waves that fade out about a cutoff of 510 eV and end at 561, the one k-point (¼, ¼, ¼) and 0.01 eV of Gaussian smearing. The meta-GGA r²SCAN and the screened hybrid HSE06 each relaxed all the atoms, at a fixed lattice. Each cell is a periodic stack of 200 to 350 atoms or so, and a charge's images are corrected for in a model of layered dielectrics. Each charge has the lowest form that a search found near that site with the charge kept at the defect. Where a level lies outside the stack's gap, one of its charges is only metastable, and may lie several eV over a form that gives its carrier to the bands. A layer's band edges are calculated apart, in the same functional on a k-mesh, and lined up by the potential at its inner atoms. They are the bulk material's, and lack a thin layer's confinement, though a monolayer's are those of the lone sheet. A crystal's have r²SCAN's shift from spin–orbit coupling, which nothing else has, and a glass's lie in the tails of its bands. Against 10 measured levels of dangling bonds at Si and SiC under SiO₂, HSE06 was 0.58 eV off on average (28% of the gap). That failed our check, as it did no better between like cases than predicting no change. On Si its +1/0 levels were on average 0.31 eV too low (28%), and its 0/−1 levels 0.13 eV too high (12%). On SiC those of a C adatom over a second-layer C, which may not be the measured centre, were 2.01 eV too high (62%). Against 46 measured levels of main-group defects in bulk crystals, placed in the middle of such stacks' channels, HSE06 gave a value for 43, and was 0.13 eV off on average (7% of the gap). That missed our marks, but beat predicting no change between like cases. Against 24 measured levels of transition metals placed likewise, HSE06 was 0.18 eV off on average (13% of the gap). That passed our check. Against 9 measured levels in insulators, which are less surely assigned, HSE06 gave a value for 7, and was 0.54 eV off on average (8% of the insulator's calculated gap), mostly too low. That missed our marks, but beat predicting no change between like cases. Against 36 measured valence offsets at insulators, HSE06 was 0.73 eV off on average (36% of their size), mostly too low. That missed our marks, but beat predicting no change between like cases. HSE06's isotropic hyperfine couplings were a median of 22% from 9 measured ones. That missed our marks, but beat predicting no change between like cases. On HfO₂ on GaAs(110): Its faces' As was allowed to bond to the film's metal but not to O, which sets a large dipole. One As atom there is threefold. In HSE06 the film's bands, and probably its defects' levels with them, lie 1.1 eV lower against the channel than on a cation-terminated (001) face, and the barrier for electrons is 1.0 eV in place of 2.1."], "members": [{"member": "7.1 Å into the GaAs from interface 1, the upper (110) face of GaAs under HfO₂ (at As57, which was bonded to four Ga)", "note": "In HSE06 these two charges are never the lowest together. In HSE06's charge −2 and −3 a neighbouring Ga has moved into the vacant site and left its own, which makes another defect. So a level between such a charge and another joins two different defects. In charge −2 the atoms ended in different forms in HSE06 and r²SCAN, so part of their difference is one of structure.", "HSE06": 0.54, "HISS": 0.88, "TASK": 0.56, "r²SCAN": 0.36}, {"member": "5.0 Å into the GaAs from interface 1, the upper (110) face of GaAs under HfO₂ (at As62, which was bonded to four Ga)", "note": "In HSE06 these two charges are never the lowest together. In HSE06's charge −2 and −3 a neighbouring Ga has moved into the vacant site and left its own, which makes another defect. So a level between such a charge and another joins two different defects.", "HSE06": 0.71, "HISS": 1.07, "TASK": 0.66, "r²SCAN": 0.53}, {"member": "3.1 Å into the GaAs from interface 1, the upper (110) face of GaAs under HfO₂ (at As77, which was bonded to four Ga)", "note": "In HSE06 these two charges are never the lowest together. In HSE06's charge −3 a neighbouring Ga has moved into the vacant site and left its own, which makes another defect. So a level between such a charge and another joins two different defects. In HSE06's charge +1, 0, −1 and −2 one of the stack's own H atoms has left its bond (As93–H101), which makes another defect. Its energy and levels include that reaction. A cell of twice the area moves HSE06's energy of charge −3 by +0.23 eV, so the values aren't converged to better than that.", "HSE06": 0.38, "HISS": 0.7, "TASK": 0.31, "r²SCAN": 0.18}, {"member": "0.9 Å into the GaAs from interface 1, the upper (110) face of GaAs under HfO₂ (at As87, which was bonded to three Ga and one Hf)", "note": "In HSE06 these two charges are never the lowest together. In HSE06's charge −2 and −3 a neighbouring Ga has moved into the vacant site and left its own, which makes another defect. So a level between such a charge and another joins two different defects. In HSE06's charge +1, 0, −1, −2 and −3 the stack has rebonded well beyond the defect, and an atom over 5 Å away has moved by over 1 Å. Its energy and levels include that rearrangement. In HSE06's charge +1, 0, −1, −2 and −3 the atoms that have moved or rebonded reach nearly or right across the cell, so that form may need its own periodic images. ", "HSE06": 0.51, "HISS": 0.78, "TASK": 0.57, "r²SCAN": 0.26}], "agreement": {"margin": 0.05, "HISS against HSE06": {"on_each_member's_sign": {"agree": 4, "disagree": 0}, "on_each_pair's_order": {"agree": 5, "disagree": 0, "too_close_to_tell": 1}, "mean_difference": 0.323, "mean_absolute_difference_as_percent_of_the_mean_size": 60.3, "mean_absolute_difference_in_changes_between_members_as_percent_of_their_mean_size": 28.4}, "TASK against HSE06": {"on_each_member's_sign": {"agree": 4, "disagree": 0}, "on_each_pair's_order": {"agree": 5, "disagree": 0, "too_close_to_tell": 1}, "mean_difference": -0.01, "mean_absolute_difference_as_percent_of_the_mean_size": 9.3, "mean_absolute_difference_in_changes_between_members_as_percent_of_their_mean_size": 45.1}, "r²SCAN against HSE06": {"on_each_member's_sign": {"agree": 4, "disagree": 0}, "on_each_pair's_order": {"agree": 5, "disagree": 0, "too_close_to_tell": 1}, "mean_difference": -0.203, "mean_absolute_difference_as_percent_of_the_mean_size": 37.9, "mean_absolute_difference_in_changes_between_members_as_percent_of_their_mean_size": 22.5}}}, {"quantity": "the level −1/−2, in eV over the valence edge of GaAs", "methods_and_checks": ["Plane-wave PAW DFT, with waves that fade out about a cutoff of 510 eV and end at 561, the one k-point (¼, ¼, ¼) and 0.01 eV of Gaussian smearing. The meta-GGA r²SCAN and the screened hybrid HSE06 each relaxed all the atoms, at a fixed lattice. Each cell is a periodic stack of 200 to 350 atoms or so, and a charge's images are corrected for in a model of layered dielectrics. Each charge has the lowest form that a search found near that site with the charge kept at the defect. Where a level lies outside the stack's gap, one of its charges is only metastable, and may lie several eV over a form that gives its carrier to the bands. A layer's band edges are calculated apart, in the same functional on a k-mesh, and lined up by the potential at its inner atoms. They are the bulk material's, and lack a thin layer's confinement, though a monolayer's are those of the lone sheet. A crystal's have r²SCAN's shift from spin–orbit coupling, which nothing else has, and a glass's lie in the tails of its bands. Against 10 measured levels of dangling bonds at Si and SiC under SiO₂, HSE06 was 0.58 eV off on average (28% of the gap). That failed our check, as it did no better between like cases than predicting no change. On Si its +1/0 levels were on average 0.31 eV too low (28%), and its 0/−1 levels 0.13 eV too high (12%). On SiC those of a C adatom over a second-layer C, which may not be the measured centre, were 2.01 eV too high (62%). Against 46 measured levels of main-group defects in bulk crystals, placed in the middle of such stacks' channels, HSE06 gave a value for 43, and was 0.13 eV off on average (7% of the gap). That missed our marks, but beat predicting no change between like cases. Against 24 measured levels of transition metals placed likewise, HSE06 was 0.18 eV off on average (13% of the gap). That passed our check. Against 9 measured levels in insulators, which are less surely assigned, HSE06 gave a value for 7, and was 0.54 eV off on average (8% of the insulator's calculated gap), mostly too low. That missed our marks, but beat predicting no change between like cases. Against 36 measured valence offsets at insulators, HSE06 was 0.73 eV off on average (36% of their size), mostly too low. That missed our marks, but beat predicting no change between like cases. HSE06's isotropic hyperfine couplings were a median of 22% from 9 measured ones. That missed our marks, but beat predicting no change between like cases. On HfO₂ on GaAs(110): Its faces' As was allowed to bond to the film's metal but not to O, which sets a large dipole. One As atom there is threefold. In HSE06 the film's bands, and probably its defects' levels with them, lie 1.1 eV lower against the channel than on a cation-terminated (001) face, and the barrier for electrons is 1.0 eV in place of 2.1."], "members": [{"member": "7.1 Å into the GaAs from interface 1, the upper (110) face of GaAs under HfO₂ (at As57, which was bonded to four Ga)", "note": "In HSE06 these two charges are never the lowest together. In HSE06's charge −2 and −3 a neighbouring Ga has moved into the vacant site and left its own, which makes another defect. So a level between such a charge and another joins two different defects. In charge −2 the atoms ended in different forms in HSE06 and r²SCAN, so part of their difference is one of structure.", "HSE06": 1.31, "HISS": 1.47, "TASK": 1.12, "r²SCAN": 0.89}, {"member": "5.0 Å into the GaAs from interface 1, the upper (110) face of GaAs under HfO₂ (at As62, which was bonded to four Ga)", "note": "In HSE06 these two charges are never the lowest together. In HSE06's charge −2 and −3 a neighbouring Ga has moved into the vacant site and left its own, which makes another defect. So a level between such a charge and another joins two different defects.", "HSE06": 1.27, "HISS": 1.33, "TASK": 0.99, "r²SCAN": 0.82}, {"member": "3.1 Å into the GaAs from interface 1, the upper (110) face of GaAs under HfO₂ (at As77, which was bonded to four Ga)", "note": "In HSE06 these two charges are never the lowest together. In HSE06's charge −3 a neighbouring Ga has moved into the vacant site and left its own, which makes another defect. So a level between such a charge and another joins two different defects. In HSE06's charge +1, 0, −1 and −2 one of the stack's own H atoms has left its bond (As93–H101), which makes another defect. Its energy and levels include that reaction. A cell of twice the area moves HSE06's energy of charge −3 by +0.23 eV, so the values aren't converged to better than that.", "HSE06": 1.37, "HISS": 1.62, "TASK": 1.44, "r²SCAN": 1.1}, {"member": "0.9 Å into the GaAs from interface 1, the upper (110) face of GaAs under HfO₂ (at As87, which was bonded to three Ga and one Hf)", "note": "In HSE06 these two charges are never the lowest together. In HSE06's charge −2 and −3 a neighbouring Ga has moved into the vacant site and left its own, which makes another defect. So a level between such a charge and another joins two different defects. In HSE06's charge +1, 0, −1, −2 and −3 the stack has rebonded well beyond the defect, and an atom over 5 Å away has moved by over 1 Å. Its energy and levels include that rearrangement. In HSE06's charge +1, 0, −1, −2 and −3 the atoms that have moved or rebonded reach nearly or right across the cell, so that form may need its own periodic images. ", "HSE06": 1.13, "HISS": 1.4, "TASK": 1.08, "r²SCAN": 0.81}], "agreement": {"margin": 0.05, "HISS against HSE06": {"on_each_member's_sign": {"agree": 4, "disagree": 0}, "on_each_pair's_order": {"agree": 4, "disagree": 1, "too_close_to_tell": 1}, "mean_difference": 0.185, "mean_absolute_difference_as_percent_of_the_mean_size": 14.6, "mean_absolute_difference_in_changes_between_members_as_percent_of_their_mean_size": 94.7}, "TASK against HSE06": {"on_each_member's_sign": {"agree": 4, "disagree": 0}, "on_each_pair's_order": {"agree": 3, "disagree": 1, "too_close_to_tell": 2}, "mean_difference": -0.112, "mean_absolute_difference_as_percent_of_the_mean_size": 11.6, "mean_absolute_difference_in_changes_between_members_as_percent_of_their_mean_size": 156.6}, "r²SCAN against HSE06": {"on_each_member's_sign": {"agree": 4, "disagree": 0}, "on_each_pair's_order": {"agree": 4, "disagree": 0, "too_close_to_tell": 2}, "mean_difference": -0.365, "mean_absolute_difference_as_percent_of_the_mean_size": 28.7, "mean_absolute_difference_in_changes_between_members_as_percent_of_their_mean_size": 84.2}}}, {"quantity": "the level −1/−3, in eV over the valence edge of GaAs", "methods_and_checks": ["Plane-wave PAW DFT, with waves that fade out about a cutoff of 510 eV and end at 561, the one k-point (¼, ¼, ¼) and 0.01 eV of Gaussian smearing. The meta-GGA r²SCAN and the screened hybrid HSE06 each relaxed all the atoms, at a fixed lattice. Each cell is a periodic stack of 200 to 350 atoms or so, and a charge's images are corrected for in a model of layered dielectrics. Each charge has the lowest form that a search found near that site with the charge kept at the defect. Where a level lies outside the stack's gap, one of its charges is only metastable, and may lie several eV over a form that gives its carrier to the bands. A layer's band edges are calculated apart, in the same functional on a k-mesh, and lined up by the potential at its inner atoms. They are the bulk material's, and lack a thin layer's confinement, though a monolayer's are those of the lone sheet. A crystal's have r²SCAN's shift from spin–orbit coupling, which nothing else has, and a glass's lie in the tails of its bands. Against 10 measured levels of dangling bonds at Si and SiC under SiO₂, HSE06 was 0.58 eV off on average (28% of the gap). That failed our check, as it did no better between like cases than predicting no change. On Si its +1/0 levels were on average 0.31 eV too low (28%), and its 0/−1 levels 0.13 eV too high (12%). On SiC those of a C adatom over a second-layer C, which may not be the measured centre, were 2.01 eV too high (62%). Against 46 measured levels of main-group defects in bulk crystals, placed in the middle of such stacks' channels, HSE06 gave a value for 43, and was 0.13 eV off on average (7% of the gap). That missed our marks, but beat predicting no change between like cases. Against 24 measured levels of transition metals placed likewise, HSE06 was 0.18 eV off on average (13% of the gap). That passed our check. Against 9 measured levels in insulators, which are less surely assigned, HSE06 gave a value for 7, and was 0.54 eV off on average (8% of the insulator's calculated gap), mostly too low. That missed our marks, but beat predicting no change between like cases. Against 36 measured valence offsets at insulators, HSE06 was 0.73 eV off on average (36% of their size), mostly too low. That missed our marks, but beat predicting no change between like cases. HSE06's isotropic hyperfine couplings were a median of 22% from 9 measured ones. That missed our marks, but beat predicting no change between like cases. On HfO₂ on GaAs(110): Its faces' As was allowed to bond to the film's metal but not to O, which sets a large dipole. One As atom there is threefold. In HSE06 the film's bands, and probably its defects' levels with them, lie 1.1 eV lower against the channel than on a cation-terminated (001) face, and the barrier for electrons is 1.0 eV in place of 2.1."], "members": [{"member": "7.1 Å into the GaAs from interface 1, the upper (110) face of GaAs under HfO₂ (at As57, which was bonded to four Ga)", "note": "In HSE06's charge −2 and −3 a neighbouring Ga has moved into the vacant site and left its own, which makes another defect. So a level between such a charge and another joins two different defects. In charge −2 the atoms ended in different forms in HSE06 and r²SCAN, so part of their difference is one of structure.", "HSE06": 1.01, "HISS": 1.11, "TASK": 0.84, "r²SCAN": 0.7}, {"member": "5.0 Å into the GaAs from interface 1, the upper (110) face of GaAs under HfO₂ (at As62, which was bonded to four Ga)", "note": "In HSE06's charge −2 and −3 a neighbouring Ga has moved into the vacant site and left its own, which makes another defect. So a level between such a charge and another joins two different defects.", "HSE06": 0.98, "HISS": 1.06, "TASK": 0.78, "r²SCAN": 0.65}, {"member": "3.1 Å into the GaAs from interface 1, the upper (110) face of GaAs under HfO₂ (at As77, which was bonded to four Ga)", "note": "In HSE06's charge −3 a neighbouring Ga has moved into the vacant site and left its own, which makes another defect. So a level between such a charge and another joins two different defects. In HSE06's charge +1, 0, −1 and −2 one of the stack's own H atoms has left its bond (As93–H101), which makes another defect. Its energy and levels include that reaction. A cell of twice the area moves HSE06's energy of charge −3 by +0.23 eV, so the values aren't converged to better than that.", "HSE06": 1.12, "HISS": 1.29, "TASK": 0.94, "r²SCAN": 0.83}, {"member": "0.9 Å into the GaAs from interface 1, the upper (110) face of GaAs under HfO₂ (at As87, which was bonded to three Ga and one Hf)", "note": "In HSE06's charge −2 and −3 a neighbouring Ga has moved into the vacant site and left its own, which makes another defect. So a level between such a charge and another joins two different defects. In HSE06's charge +1, 0, −1, −2 and −3 the stack has rebonded well beyond the defect, and an atom over 5 Å away has moved by over 1 Å. Its energy and levels include that rearrangement. In HSE06's charge +1, 0, −1, −2 and −3 the atoms that have moved or rebonded reach nearly or right across the cell, so that form may need its own periodic images. ", "HSE06": 1.04, "HISS": 1.27, "TASK": 0.94, "r²SCAN": 0.75}], "agreement": {"margin": 0.05, "HISS against HSE06": {"on_each_member's_sign": {"agree": 4, "disagree": 0}, "on_each_pair's_order": {"agree": 3, "disagree": 0, "too_close_to_tell": 3}, "mean_difference": 0.145, "mean_absolute_difference_as_percent_of_the_mean_size": 14.0, "mean_absolute_difference_in_changes_between_members_as_percent_of_their_mean_size": 115.6}, "TASK against HSE06": {"on_each_member's_sign": {"agree": 4, "disagree": 0}, "on_each_pair's_order": {"agree": 3, "disagree": 0, "too_close_to_tell": 3}, "mean_difference": -0.163, "mean_absolute_difference_as_percent_of_the_mean_size": 15.7, "mean_absolute_difference_in_changes_between_members_as_percent_of_their_mean_size": 68.9}, "r²SCAN against HSE06": {"on_each_member's_sign": {"agree": 4, "disagree": 0}, "on_each_pair's_order": {"agree": 4, "disagree": 0, "too_close_to_tell": 2}, "mean_difference": -0.305, "mean_absolute_difference_as_percent_of_the_mean_size": 29.4, "mean_absolute_difference_in_changes_between_members_as_percent_of_their_mean_size": 31.1}}}, {"quantity": "the level −2/−3, in eV over the valence edge of GaAs", "methods_and_checks": ["Plane-wave PAW DFT, with waves that fade out about a cutoff of 510 eV and end at 561, the one k-point (¼, ¼, ¼) and 0.01 eV of Gaussian smearing. The meta-GGA r²SCAN and the screened hybrid HSE06 each relaxed all the atoms, at a fixed lattice. Each cell is a periodic stack of 200 to 350 atoms or so, and a charge's images are corrected for in a model of layered dielectrics. Each charge has the lowest form that a search found near that site with the charge kept at the defect. Where a level lies outside the stack's gap, one of its charges is only metastable, and may lie several eV over a form that gives its carrier to the bands. A layer's band edges are calculated apart, in the same functional on a k-mesh, and lined up by the potential at its inner atoms. They are the bulk material's, and lack a thin layer's confinement, though a monolayer's are those of the lone sheet. A crystal's have r²SCAN's shift from spin–orbit coupling, which nothing else has, and a glass's lie in the tails of its bands. Against 10 measured levels of dangling bonds at Si and SiC under SiO₂, HSE06 was 0.58 eV off on average (28% of the gap). That failed our check, as it did no better between like cases than predicting no change. On Si its +1/0 levels were on average 0.31 eV too low (28%), and its 0/−1 levels 0.13 eV too high (12%). On SiC those of a C adatom over a second-layer C, which may not be the measured centre, were 2.01 eV too high (62%). Against 46 measured levels of main-group defects in bulk crystals, placed in the middle of such stacks' channels, HSE06 gave a value for 43, and was 0.13 eV off on average (7% of the gap). That missed our marks, but beat predicting no change between like cases. Against 24 measured levels of transition metals placed likewise, HSE06 was 0.18 eV off on average (13% of the gap). That passed our check. Against 9 measured levels in insulators, which are less surely assigned, HSE06 gave a value for 7, and was 0.54 eV off on average (8% of the insulator's calculated gap), mostly too low. That missed our marks, but beat predicting no change between like cases. Against 36 measured valence offsets at insulators, HSE06 was 0.73 eV off on average (36% of their size), mostly too low. That missed our marks, but beat predicting no change between like cases. HSE06's isotropic hyperfine couplings were a median of 22% from 9 measured ones. That missed our marks, but beat predicting no change between like cases. On HfO₂ on GaAs(110): Its faces' As was allowed to bond to the film's metal but not to O, which sets a large dipole. One As atom there is threefold. In HSE06 the film's bands, and probably its defects' levels with them, lie 1.1 eV lower against the channel than on a cation-terminated (001) face, and the barrier for electrons is 1.0 eV in place of 2.1."], "members": [{"member": "7.1 Å into the GaAs from interface 1, the upper (110) face of GaAs under HfO₂ (at As57, which was bonded to four Ga)", "note": "In HSE06 these two charges are never the lowest together. In HSE06's charge −2 and −3 a neighbouring Ga has moved into the vacant site and left its own, which makes another defect. So a level between such a charge and another joins two different defects. In charge −2 the atoms ended in different forms in HSE06 and r²SCAN, so part of their difference is one of structure.", "HSE06": 0.71, "HISS": 0.75, "TASK": 0.57, "r²SCAN": 0.5}, {"member": "5.0 Å into the GaAs from interface 1, the upper (110) face of GaAs under HfO₂ (at As62, which was bonded to four Ga)", "note": "In HSE06 these two charges are never the lowest together. In HSE06's charge −2 and −3 a neighbouring Ga has moved into the vacant site and left its own, which makes another defect. So a level between such a charge and another joins two different defects.", "HSE06": 0.69, "HISS": 0.8, "TASK": 0.57, "r²SCAN": 0.48}, {"member": "3.1 Å into the GaAs from interface 1, the upper (110) face of GaAs under HfO₂ (at As77, which was bonded to four Ga)", "note": "In HSE06 these two charges are never the lowest together. In HSE06's charge −3 a neighbouring Ga has moved into the vacant site and left its own, which makes another defect. So a level between such a charge and another joins two different defects. In HSE06's charge +1, 0, −1 and −2 one of the stack's own H atoms has left its bond (As93–H101), which makes another defect. Its energy and levels include that reaction. A cell of twice the area moves HSE06's energy of charge −3 by +0.23 eV, so the values aren't converged to better than that.", "HSE06": 0.87, "HISS": 0.96, "TASK": 0.44, "r²SCAN": 0.55}, {"member": "0.9 Å into the GaAs from interface 1, the upper (110) face of GaAs under HfO₂ (at As87, which was bonded to three Ga and one Hf)", "note": "In HSE06 these two charges are never the lowest together. In HSE06's charge −2 and −3 a neighbouring Ga has moved into the vacant site and left its own, which makes another defect. So a level between such a charge and another joins two different defects. In HSE06's charge +1, 0, −1, −2 and −3 the stack has rebonded well beyond the defect, and an atom over 5 Å away has moved by over 1 Å. Its energy and levels include that rearrangement. In HSE06's charge +1, 0, −1, −2 and −3 the atoms that have moved or rebonded reach nearly or right across the cell, so that form may need its own periodic images. ", "HSE06": 0.96, "HISS": 1.14, "TASK": 0.81, "r²SCAN": 0.69}], "agreement": {"margin": 0.05, "HISS against HSE06": {"on_each_member's_sign": {"agree": 4, "disagree": 0}, "on_each_pair's_order": {"agree": 5, "disagree": 0, "too_close_to_tell": 1}, "mean_difference": 0.105, "mean_absolute_difference_as_percent_of_the_mean_size": 13.0, "mean_absolute_difference_in_changes_between_members_as_percent_of_their_mean_size": 45.4}, "TASK against HSE06": {"on_each_member's_sign": {"agree": 4, "disagree": 0}, "on_each_pair's_order": {"agree": 3, "disagree": 2, "too_close_to_tell": 1}, "mean_difference": -0.21, "mean_absolute_difference_as_percent_of_the_mean_size": 26.0, "mean_absolute_difference_in_changes_between_members_as_percent_of_their_mean_size": 96.9}, "r²SCAN against HSE06": {"on_each_member's_sign": {"agree": 4, "disagree": 0}, "on_each_pair's_order": {"agree": 4, "disagree": 0, "too_close_to_tell": 2}, "mean_difference": -0.252, "mean_absolute_difference_as_percent_of_the_mean_size": 31.3, "mean_absolute_difference_in_changes_between_members_as_percent_of_their_mean_size": 40.2}}}, {"quantity": "the formation energy of charge +3, in eV, with atoms exchanged with their elements and the Fermi level at the valence edge of GaAs", "methods_and_checks": ["Plane-wave PAW DFT, with waves that fade out about a cutoff of 510 eV and end at 561, the one k-point (¼, ¼, ¼) and 0.01 eV of Gaussian smearing. The meta-GGA r²SCAN and the screened hybrid HSE06 each relaxed all the atoms, at a fixed lattice. Each cell is a periodic stack of 200 to 350 atoms or so, and a charge's images are corrected for in a model of layered dielectrics. Each charge has the lowest form that a search found near that site with the charge kept at the defect. Where a level lies outside the stack's gap, one of its charges is only metastable, and may lie several eV over a form that gives its carrier to the bands. A layer's band edges are calculated apart, in the same functional on a k-mesh, and lined up by the potential at its inner atoms. They are the bulk material's, and lack a thin layer's confinement, though a monolayer's are those of the lone sheet. A crystal's have r²SCAN's shift from spin–orbit coupling, which nothing else has, and a glass's lie in the tails of its bands. Against 10 measured levels of dangling bonds at Si and SiC under SiO₂, HSE06 was 0.58 eV off on average (28% of the gap). That failed our check, as it did no better between like cases than predicting no change. On Si its +1/0 levels were on average 0.31 eV too low (28%), and its 0/−1 levels 0.13 eV too high (12%). On SiC those of a C adatom over a second-layer C, which may not be the measured centre, were 2.01 eV too high (62%). Against 46 measured levels of main-group defects in bulk crystals, placed in the middle of such stacks' channels, HSE06 gave a value for 43, and was 0.13 eV off on average (7% of the gap). That missed our marks, but beat predicting no change between like cases. Against 24 measured levels of transition metals placed likewise, HSE06 was 0.18 eV off on average (13% of the gap). That passed our check. Against 9 measured levels in insulators, which are less surely assigned, HSE06 gave a value for 7, and was 0.54 eV off on average (8% of the insulator's calculated gap), mostly too low. That missed our marks, but beat predicting no change between like cases. Against 36 measured valence offsets at insulators, HSE06 was 0.73 eV off on average (36% of their size), mostly too low. That missed our marks, but beat predicting no change between like cases. HSE06's isotropic hyperfine couplings were a median of 22% from 9 measured ones. That missed our marks, but beat predicting no change between like cases. On HfO₂ on GaAs(110): Its faces' As was allowed to bond to the film's metal but not to O, which sets a large dipole. One As atom there is threefold. In HSE06 the film's bands, and probably its defects' levels with them, lie 1.1 eV lower against the channel than on a cation-terminated (001) face, and the barrier for electrons is 1.0 eV in place of 2.1."], "members": [{"member": "7.1 Å into the GaAs from interface 1, the upper (110) face of GaAs under HfO₂ (at As57, which was bonded to four Ga)", "note": "In HSE06's charge −2 and −3 a neighbouring Ga has moved into the vacant site and left its own, which makes another defect. So a level between such a charge and another joins two different defects. In charge −2 the atoms ended in different forms in HSE06 and r²SCAN, so part of their difference is one of structure.", "HSE06": 3.16, "HISS": 2.99, "r²SCAN": 3.84}, {"member": "5.0 Å into the GaAs from interface 1, the upper (110) face of GaAs under HfO₂ (at As62, which was bonded to four Ga)", "note": "In HSE06's charge −2 and −3 a neighbouring Ga has moved into the vacant site and left its own, which makes another defect. So a level between such a charge and another joins two different defects.", "HSE06": 2.98, "HISS": 2.8, "r²SCAN": 3.66}, {"member": "0.9 Å into the GaAs from interface 1, the upper (110) face of GaAs under HfO₂ (at As87, which was bonded to three Ga and one Hf)", "note": "In HSE06's charge −2 and −3 a neighbouring Ga has moved into the vacant site and left its own, which makes another defect. So a level between such a charge and another joins two different defects. In HSE06's charge +1, 0, −1, −2 and −3 the stack has rebonded well beyond the defect, and an atom over 5 Å away has moved by over 1 Å. Its energy and levels include that rearrangement. In HSE06's charge +1, 0, −1, −2 and −3 the atoms that have moved or rebonded reach nearly or right across the cell, so that form may need its own periodic images. ", "HSE06": 1.98, "HISS": 1.77, "r²SCAN": 2.73}], "agreement": {"margin": 0.05, "all methods": {"on_each_member's_sign": {"agree": 3, "disagree": 0}, "on_each_pair's_order": {"agree": 3, "disagree": 0}}, "HISS against HSE06": {"on_each_member's_sign": {"agree": 3, "disagree": 0}, "on_each_pair's_order": {"agree": 3, "disagree": 0}, "mean_difference": -0.187, "mean_absolute_difference_as_percent_of_the_mean_size": 6.9, "mean_absolute_difference_in_changes_between_members_as_percent_of_their_mean_size": 3.4}, "r²SCAN against HSE06": {"on_each_member's_sign": {"agree": 3, "disagree": 0}, "on_each_pair's_order": {"agree": 3, "disagree": 0}, "mean_difference": 0.703, "mean_absolute_difference_as_percent_of_the_mean_size": 26.0, "mean_absolute_difference_in_changes_between_members_as_percent_of_their_mean_size": 5.9}}}, {"quantity": "the formation energy of charge +2, in eV, with atoms exchanged with their elements and the Fermi level at the valence edge of GaAs", "methods_and_checks": ["Plane-wave PAW DFT, with waves that fade out about a cutoff of 510 eV and end at 561, the one k-point (¼, ¼, ¼) and 0.01 eV of Gaussian smearing. The meta-GGA r²SCAN and the screened hybrid HSE06 each relaxed all the atoms, at a fixed lattice. Each cell is a periodic stack of 200 to 350 atoms or so, and a charge's images are corrected for in a model of layered dielectrics. Each charge has the lowest form that a search found near that site with the charge kept at the defect. Where a level lies outside the stack's gap, one of its charges is only metastable, and may lie several eV over a form that gives its carrier to the bands. A layer's band edges are calculated apart, in the same functional on a k-mesh, and lined up by the potential at its inner atoms. They are the bulk material's, and lack a thin layer's confinement, though a monolayer's are those of the lone sheet. A crystal's have r²SCAN's shift from spin–orbit coupling, which nothing else has, and a glass's lie in the tails of its bands. Against 10 measured levels of dangling bonds at Si and SiC under SiO₂, HSE06 was 0.58 eV off on average (28% of the gap). That failed our check, as it did no better between like cases than predicting no change. On Si its +1/0 levels were on average 0.31 eV too low (28%), and its 0/−1 levels 0.13 eV too high (12%). On SiC those of a C adatom over a second-layer C, which may not be the measured centre, were 2.01 eV too high (62%). Against 46 measured levels of main-group defects in bulk crystals, placed in the middle of such stacks' channels, HSE06 gave a value for 43, and was 0.13 eV off on average (7% of the gap). That missed our marks, but beat predicting no change between like cases. Against 24 measured levels of transition metals placed likewise, HSE06 was 0.18 eV off on average (13% of the gap). That passed our check. Against 9 measured levels in insulators, which are less surely assigned, HSE06 gave a value for 7, and was 0.54 eV off on average (8% of the insulator's calculated gap), mostly too low. That missed our marks, but beat predicting no change between like cases. Against 36 measured valence offsets at insulators, HSE06 was 0.73 eV off on average (36% of their size), mostly too low. That missed our marks, but beat predicting no change between like cases. HSE06's isotropic hyperfine couplings were a median of 22% from 9 measured ones. That missed our marks, but beat predicting no change between like cases. On HfO₂ on GaAs(110): Its faces' As was allowed to bond to the film's metal but not to O, which sets a large dipole. One As atom there is threefold. In HSE06 the film's bands, and probably its defects' levels with them, lie 1.1 eV lower against the channel than on a cation-terminated (001) face, and the barrier for electrons is 1.0 eV in place of 2.1."], "members": [{"member": "7.1 Å into the GaAs from interface 1, the upper (110) face of GaAs under HfO₂ (at As57, which was bonded to four Ga)", "note": "In HSE06's charge −2 and −3 a neighbouring Ga has moved into the vacant site and left its own, which makes another defect. So a level between such a charge and another joins two different defects. In charge −2 the atoms ended in different forms in HSE06 and r²SCAN, so part of their difference is one of structure.", "HSE06": 3.24, "HISS": 3.25, "r²SCAN": 3.67}, {"member": "5.0 Å into the GaAs from interface 1, the upper (110) face of GaAs under HfO₂ (at As62, which was bonded to four Ga)", "note": "In HSE06's charge −2 and −3 a neighbouring Ga has moved into the vacant site and left its own, which makes another defect. So a level between such a charge and another joins two different defects.", "HSE06": 3.09, "HISS": 3.08, "r²SCAN": 3.52}, {"member": "0.9 Å into the GaAs from interface 1, the upper (110) face of GaAs under HfO₂ (at As87, which was bonded to three Ga and one Hf)", "note": "In HSE06's charge −2 and −3 a neighbouring Ga has moved into the vacant site and left its own, which makes another defect. So a level between such a charge and another joins two different defects. In HSE06's charge +1, 0, −1, −2 and −3 the stack has rebonded well beyond the defect, and an atom over 5 Å away has moved by over 1 Å. Its energy and levels include that rearrangement. In HSE06's charge +1, 0, −1, −2 and −3 the atoms that have moved or rebonded reach nearly or right across the cell, so that form may need its own periodic images. ", "HSE06": 2.27, "HISS": 2.23, "r²SCAN": 2.76}], "agreement": {"margin": 0.05, "all methods": {"on_each_member's_sign": {"agree": 3, "disagree": 0}, "on_each_pair's_order": {"agree": 3, "disagree": 0}}, "HISS against HSE06": {"on_each_member's_sign": {"agree": 3, "disagree": 0}, "on_each_pair's_order": {"agree": 3, "disagree": 0}, "mean_difference": -0.0133, "mean_absolute_difference_as_percent_of_the_mean_size": 0.7, "mean_absolute_difference_in_changes_between_members_as_percent_of_their_mean_size": 5.2}, "r²SCAN against HSE06": {"on_each_member's_sign": {"agree": 3, "disagree": 0}, "on_each_pair's_order": {"agree": 3, "disagree": 0}, "mean_difference": 0.45, "mean_absolute_difference_as_percent_of_the_mean_size": 15.7, "mean_absolute_difference_in_changes_between_members_as_percent_of_their_mean_size": 6.2}}}, {"quantity": "the formation energy of charge +1, in eV, with atoms exchanged with their elements and the Fermi level at the valence edge of GaAs", "methods_and_checks": ["Plane-wave PAW DFT, with waves that fade out about a cutoff of 510 eV and end at 561, the one k-point (¼, ¼, ¼) and 0.01 eV of Gaussian smearing. The meta-GGA r²SCAN and the screened hybrid HSE06 each relaxed all the atoms, at a fixed lattice. Each cell is a periodic stack of 200 to 350 atoms or so, and a charge's images are corrected for in a model of layered dielectrics. Each charge has the lowest form that a search found near that site with the charge kept at the defect. Where a level lies outside the stack's gap, one of its charges is only metastable, and may lie several eV over a form that gives its carrier to the bands. A layer's band edges are calculated apart, in the same functional on a k-mesh, and lined up by the potential at its inner atoms. They are the bulk material's, and lack a thin layer's confinement, though a monolayer's are those of the lone sheet. A crystal's have r²SCAN's shift from spin–orbit coupling, which nothing else has, and a glass's lie in the tails of its bands. Against 10 measured levels of dangling bonds at Si and SiC under SiO₂, HSE06 was 0.58 eV off on average (28% of the gap). That failed our check, as it did no better between like cases than predicting no change. On Si its +1/0 levels were on average 0.31 eV too low (28%), and its 0/−1 levels 0.13 eV too high (12%). On SiC those of a C adatom over a second-layer C, which may not be the measured centre, were 2.01 eV too high (62%). Against 46 measured levels of main-group defects in bulk crystals, placed in the middle of such stacks' channels, HSE06 gave a value for 43, and was 0.13 eV off on average (7% of the gap). That missed our marks, but beat predicting no change between like cases. Against 24 measured levels of transition metals placed likewise, HSE06 was 0.18 eV off on average (13% of the gap). That passed our check. Against 9 measured levels in insulators, which are less surely assigned, HSE06 gave a value for 7, and was 0.54 eV off on average (8% of the insulator's calculated gap), mostly too low. That missed our marks, but beat predicting no change between like cases. Against 36 measured valence offsets at insulators, HSE06 was 0.73 eV off on average (36% of their size), mostly too low. That missed our marks, but beat predicting no change between like cases. HSE06's isotropic hyperfine couplings were a median of 22% from 9 measured ones. That missed our marks, but beat predicting no change between like cases. On HfO₂ on GaAs(110): Its faces' As was allowed to bond to the film's metal but not to O, which sets a large dipole. One As atom there is threefold. In HSE06 the film's bands, and probably its defects' levels with them, lie 1.1 eV lower against the channel than on a cation-terminated (001) face, and the barrier for electrons is 1.0 eV in place of 2.1."], "members": [{"member": "7.1 Å into the GaAs from interface 1, the upper (110) face of GaAs under HfO₂ (at As57, which was bonded to four Ga)", "note": "In HSE06's charge −2 and −3 a neighbouring Ga has moved into the vacant site and left its own, which makes another defect. So a level between such a charge and another joins two different defects. In charge −2 the atoms ended in different forms in HSE06 and r²SCAN, so part of their difference is one of structure.", "HSE06": 2.91, "HISS": 3.2, "r²SCAN": 3.17}, {"member": "5.0 Å into the GaAs from interface 1, the upper (110) face of GaAs under HfO₂ (at As62, which was bonded to four Ga)", "note": "In HSE06's charge −2 and −3 a neighbouring Ga has moved into the vacant site and left its own, which makes another defect. So a level between such a charge and another joins two different defects.", "HSE06": 2.78, "HISS": 3.07, "r²SCAN": 3.04}, {"member": "3.1 Å into the GaAs from interface 1, the upper (110) face of GaAs under HfO₂ (at As77, which was bonded to four Ga)", "note": "In HSE06's charge −3 a neighbouring Ga has moved into the vacant site and left its own, which makes another defect. So a level between such a charge and another joins two different defects. In HSE06's charge +1, 0, −1 and −2 one of the stack's own H atoms has left its bond (As93–H101), which makes another defect. Its energy and levels include that reaction. A cell of twice the area moves HSE06's energy of charge −3 by +0.23 eV, so the values aren't converged to better than that.", "HSE06": 1.7, "HISS": 1.86, "r²SCAN": 1.94}, {"member": "0.9 Å into the GaAs from interface 1, the upper (110) face of GaAs under HfO₂ (at As87, which was bonded to three Ga and one Hf)", "note": "In HSE06's charge −2 and −3 a neighbouring Ga has moved into the vacant site and left its own, which makes another defect. So a level between such a charge and another joins two different defects. In HSE06's charge +1, 0, −1, −2 and −3 the stack has rebonded well beyond the defect, and an atom over 5 Å away has moved by over 1 Å. Its energy and levels include that rearrangement. In HSE06's charge +1, 0, −1, −2 and −3 the atoms that have moved or rebonded reach nearly or right across the cell, so that form may need its own periodic images. ", "HSE06": 1.33, "HISS": 1.43, "r²SCAN": 1.74}], "agreement": {"margin": 0.05, "all methods": {"on_each_member's_sign": {"agree": 4, "disagree": 0}, "on_each_pair's_order": {"agree": 6, "disagree": 0}}, "HISS against HSE06": {"on_each_member's_sign": {"agree": 4, "disagree": 0}, "on_each_pair's_order": {"agree": 6, "disagree": 0}, "mean_difference": 0.21, "mean_absolute_difference_as_percent_of_the_mean_size": 9.6, "mean_absolute_difference_in_changes_between_members_as_percent_of_their_mean_size": 12.0}, "r²SCAN against HSE06": {"on_each_member's_sign": {"agree": 4, "disagree": 0}, "on_each_pair's_order": {"agree": 6, "disagree": 0}, "mean_difference": 0.292, "mean_absolute_difference_as_percent_of_the_mean_size": 13.4, "mean_absolute_difference_in_changes_between_members_as_percent_of_their_mean_size": 8.8}}}, {"quantity": "the formation energy of charge 0, in eV, with atoms exchanged with their elements", "methods_and_checks": ["Plane-wave PAW DFT, with waves that fade out about a cutoff of 510 eV and end at 561, the one k-point (¼, ¼, ¼) and 0.01 eV of Gaussian smearing. The meta-GGA r²SCAN and the screened hybrid HSE06 each relaxed all the atoms, at a fixed lattice. Each cell is a periodic stack of 200 to 350 atoms or so, and a charge's images are corrected for in a model of layered dielectrics. Each charge has the lowest form that a search found near that site with the charge kept at the defect. Where a level lies outside the stack's gap, one of its charges is only metastable, and may lie several eV over a form that gives its carrier to the bands. A layer's band edges are calculated apart, in the same functional on a k-mesh, and lined up by the potential at its inner atoms. They are the bulk material's, and lack a thin layer's confinement, though a monolayer's are those of the lone sheet. A crystal's have r²SCAN's shift from spin–orbit coupling, which nothing else has, and a glass's lie in the tails of its bands. Against 10 measured levels of dangling bonds at Si and SiC under SiO₂, HSE06 was 0.58 eV off on average (28% of the gap). That failed our check, as it did no better between like cases than predicting no change. On Si its +1/0 levels were on average 0.31 eV too low (28%), and its 0/−1 levels 0.13 eV too high (12%). On SiC those of a C adatom over a second-layer C, which may not be the measured centre, were 2.01 eV too high (62%). Against 46 measured levels of main-group defects in bulk crystals, placed in the middle of such stacks' channels, HSE06 gave a value for 43, and was 0.13 eV off on average (7% of the gap). That missed our marks, but beat predicting no change between like cases. Against 24 measured levels of transition metals placed likewise, HSE06 was 0.18 eV off on average (13% of the gap). That passed our check. Against 9 measured levels in insulators, which are less surely assigned, HSE06 gave a value for 7, and was 0.54 eV off on average (8% of the insulator's calculated gap), mostly too low. That missed our marks, but beat predicting no change between like cases. Against 36 measured valence offsets at insulators, HSE06 was 0.73 eV off on average (36% of their size), mostly too low. That missed our marks, but beat predicting no change between like cases. HSE06's isotropic hyperfine couplings were a median of 22% from 9 measured ones. That missed our marks, but beat predicting no change between like cases. On HfO₂ on GaAs(110): Its faces' As was allowed to bond to the film's metal but not to O, which sets a large dipole. One As atom there is threefold. In HSE06 the film's bands, and probably its defects' levels with them, lie 1.1 eV lower against the channel than on a cation-terminated (001) face, and the barrier for electrons is 1.0 eV in place of 2.1."], "members": [{"member": "7.1 Å into the GaAs from interface 1, the upper (110) face of GaAs under HfO₂ (at As57, which was bonded to four Ga)", "note": "In HSE06's charge −2 and −3 a neighbouring Ga has moved into the vacant site and left its own, which makes another defect. So a level between such a charge and another joins two different defects. In charge −2 the atoms ended in different forms in HSE06 and r²SCAN, so part of their difference is one of structure.", "HSE06": 3.66, "HISS": 4.18, "r²SCAN": 3.64}, {"member": "5.0 Å into the GaAs from interface 1, the upper (110) face of GaAs under HfO₂ (at As62, which was bonded to four Ga)", "note": "In HSE06's charge −2 and −3 a neighbouring Ga has moved into the vacant site and left its own, which makes another defect. So a level between such a charge and another joins two different defects.", "HSE06": 3.58, "HISS": 4.11, "r²SCAN": 3.58}, {"member": "3.1 Å into the GaAs from interface 1, the upper (110) face of GaAs under HfO₂ (at As77, which was bonded to four Ga)", "note": "In HSE06's charge −3 a neighbouring Ga has moved into the vacant site and left its own, which makes another defect. So a level between such a charge and another joins two different defects. In HSE06's charge +1, 0, −1 and −2 one of the stack's own H atoms has left its bond (As93–H101), which makes another defect. Its energy and levels include that reaction. A cell of twice the area moves HSE06's energy of charge −3 by +0.23 eV, so the values aren't converged to better than that.", "HSE06": 2.5, "HISS": 2.88, "r²SCAN": 2.46}, {"member": "0.9 Å into the GaAs from interface 1, the upper (110) face of GaAs under HfO₂ (at As87, which was bonded to three Ga and one Hf)", "note": "In HSE06's charge −2 and −3 a neighbouring Ga has moved into the vacant site and left its own, which makes another defect. So a level between such a charge and another joins two different defects. In HSE06's charge +1, 0, −1, −2 and −3 the stack has rebonded well beyond the defect, and an atom over 5 Å away has moved by over 1 Å. Its energy and levels include that rearrangement. In HSE06's charge +1, 0, −1, −2 and −3 the atoms that have moved or rebonded reach nearly or right across the cell, so that form may need its own periodic images. ", "HSE06": 2.15, "HISS": 2.42, "r²SCAN": 2.26}], "agreement": {"margin": 0.05, "all methods": {"on_each_member's_sign": {"agree": 4, "disagree": 0}, "on_each_pair's_order": {"agree": 6, "disagree": 0}}, "HISS against HSE06": {"on_each_member's_sign": {"agree": 4, "disagree": 0}, "on_each_pair's_order": {"agree": 6, "disagree": 0}, "mean_difference": 0.425, "mean_absolute_difference_as_percent_of_the_mean_size": 14.3, "mean_absolute_difference_in_changes_between_members_as_percent_of_their_mean_size": 16.4}, "r²SCAN against HSE06": {"on_each_member's_sign": {"agree": 4, "disagree": 0}, "on_each_pair's_order": {"agree": 6, "disagree": 0}, "mean_difference": 0.0125, "mean_absolute_difference_as_percent_of_the_mean_size": 1.4, "mean_absolute_difference_in_changes_between_members_as_percent_of_their_mean_size": 8.4}}}, {"quantity": "the formation energy of charge −1, in eV, with atoms exchanged with their elements and the Fermi level at the valence edge of GaAs", "methods_and_checks": ["Plane-wave PAW DFT, with waves that fade out about a cutoff of 510 eV and end at 561, the one k-point (¼, ¼, ¼) and 0.01 eV of Gaussian smearing. The meta-GGA r²SCAN and the screened hybrid HSE06 each relaxed all the atoms, at a fixed lattice. Each cell is a periodic stack of 200 to 350 atoms or so, and a charge's images are corrected for in a model of layered dielectrics. Each charge has the lowest form that a search found near that site with the charge kept at the defect. Where a level lies outside the stack's gap, one of its charges is only metastable, and may lie several eV over a form that gives its carrier to the bands. A layer's band edges are calculated apart, in the same functional on a k-mesh, and lined up by the potential at its inner atoms. They are the bulk material's, and lack a thin layer's confinement, though a monolayer's are those of the lone sheet. A crystal's have r²SCAN's shift from spin–orbit coupling, which nothing else has, and a glass's lie in the tails of its bands. Against 10 measured levels of dangling bonds at Si and SiC under SiO₂, HSE06 was 0.58 eV off on average (28% of the gap). That failed our check, as it did no better between like cases than predicting no change. On Si its +1/0 levels were on average 0.31 eV too low (28%), and its 0/−1 levels 0.13 eV too high (12%). On SiC those of a C adatom over a second-layer C, which may not be the measured centre, were 2.01 eV too high (62%). Against 46 measured levels of main-group defects in bulk crystals, placed in the middle of such stacks' channels, HSE06 gave a value for 43, and was 0.13 eV off on average (7% of the gap). That missed our marks, but beat predicting no change between like cases. Against 24 measured levels of transition metals placed likewise, HSE06 was 0.18 eV off on average (13% of the gap). That passed our check. Against 9 measured levels in insulators, which are less surely assigned, HSE06 gave a value for 7, and was 0.54 eV off on average (8% of the insulator's calculated gap), mostly too low. That missed our marks, but beat predicting no change between like cases. Against 36 measured valence offsets at insulators, HSE06 was 0.73 eV off on average (36% of their size), mostly too low. That missed our marks, but beat predicting no change between like cases. HSE06's isotropic hyperfine couplings were a median of 22% from 9 measured ones. That missed our marks, but beat predicting no change between like cases. On HfO₂ on GaAs(110): Its faces' As was allowed to bond to the film's metal but not to O, which sets a large dipole. One As atom there is threefold. In HSE06 the film's bands, and probably its defects' levels with them, lie 1.1 eV lower against the channel than on a cation-terminated (001) face, and the barrier for electrons is 1.0 eV in place of 2.1."], "members": [{"member": "7.1 Å into the GaAs from interface 1, the upper (110) face of GaAs under HfO₂ (at As57, which was bonded to four Ga)", "note": "In HSE06's charge −2 and −3 a neighbouring Ga has moved into the vacant site and left its own, which makes another defect. So a level between such a charge and another joins two different defects. In charge −2 the atoms ended in different forms in HSE06 and r²SCAN, so part of their difference is one of structure.", "HSE06": 4.19, "HISS": 5.06, "r²SCAN": 4.01}, {"member": "5.0 Å into the GaAs from interface 1, the upper (110) face of GaAs under HfO₂ (at As62, which was bonded to four Ga)", "note": "In HSE06's charge −2 and −3 a neighbouring Ga has moved into the vacant site and left its own, which makes another defect. So a level between such a charge and another joins two different defects.", "HSE06": 4.29, "HISS": 5.17, "r²SCAN": 4.1}, {"member": "3.1 Å into the GaAs from interface 1, the upper (110) face of GaAs under HfO₂ (at As77, which was bonded to four Ga)", "note": "In HSE06's charge −3 a neighbouring Ga has moved into the vacant site and left its own, which makes another defect. So a level between such a charge and another joins two different defects. In HSE06's charge +1, 0, −1 and −2 one of the stack's own H atoms has left its bond (As93–H101), which makes another defect. Its energy and levels include that reaction. A cell of twice the area moves HSE06's energy of charge −3 by +0.23 eV, so the values aren't converged to better than that.", "HSE06": 2.88, "HISS": 3.58, "r²SCAN": 2.64}, {"member": "0.9 Å into the GaAs from interface 1, the upper (110) face of GaAs under HfO₂ (at As87, which was bonded to three Ga and one Hf)", "note": "In HSE06's charge −2 and −3 a neighbouring Ga has moved into the vacant site and left its own, which makes another defect. So a level between such a charge and another joins two different defects. In HSE06's charge +1, 0, −1, −2 and −3 the stack has rebonded well beyond the defect, and an atom over 5 Å away has moved by over 1 Å. Its energy and levels include that rearrangement. In HSE06's charge +1, 0, −1, −2 and −3 the atoms that have moved or rebonded reach nearly or right across the cell, so that form may need its own periodic images. ", "HSE06": 2.67, "HISS": 3.2, "r²SCAN": 2.52}], "agreement": {"margin": 0.05, "all methods": {"on_each_member's_sign": {"agree": 4, "disagree": 0}, "on_each_pair's_order": {"agree": 6, "disagree": 0}}, "HISS against HSE06": {"on_each_member's_sign": {"agree": 4, "disagree": 0}, "on_each_pair's_order": {"agree": 6, "disagree": 0}, "mean_difference": 0.745, "mean_absolute_difference_as_percent_of_the_mean_size": 21.2, "mean_absolute_difference_in_changes_between_members_as_percent_of_their_mean_size": 19.8}, "r²SCAN against HSE06": {"on_each_member's_sign": {"agree": 4, "disagree": 0}, "on_each_pair's_order": {"agree": 6, "disagree": 0}, "mean_difference": -0.19, "mean_absolute_difference_as_percent_of_the_mean_size": 5.4, "mean_absolute_difference_in_changes_between_members_as_percent_of_their_mean_size": 4.5}}}, {"quantity": "the formation energy of charge −2, in eV, with atoms exchanged with their elements and the Fermi level at the valence edge of GaAs", "methods_and_checks": ["Plane-wave PAW DFT, with waves that fade out about a cutoff of 510 eV and end at 561, the one k-point (¼, ¼, ¼) and 0.01 eV of Gaussian smearing. The meta-GGA r²SCAN and the screened hybrid HSE06 each relaxed all the atoms, at a fixed lattice. Each cell is a periodic stack of 200 to 350 atoms or so, and a charge's images are corrected for in a model of layered dielectrics. Each charge has the lowest form that a search found near that site with the charge kept at the defect. Where a level lies outside the stack's gap, one of its charges is only metastable, and may lie several eV over a form that gives its carrier to the bands. A layer's band edges are calculated apart, in the same functional on a k-mesh, and lined up by the potential at its inner atoms. They are the bulk material's, and lack a thin layer's confinement, though a monolayer's are those of the lone sheet. A crystal's have r²SCAN's shift from spin–orbit coupling, which nothing else has, and a glass's lie in the tails of its bands. Against 10 measured levels of dangling bonds at Si and SiC under SiO₂, HSE06 was 0.58 eV off on average (28% of the gap). That failed our check, as it did no better between like cases than predicting no change. On Si its +1/0 levels were on average 0.31 eV too low (28%), and its 0/−1 levels 0.13 eV too high (12%). On SiC those of a C adatom over a second-layer C, which may not be the measured centre, were 2.01 eV too high (62%). Against 46 measured levels of main-group defects in bulk crystals, placed in the middle of such stacks' channels, HSE06 gave a value for 43, and was 0.13 eV off on average (7% of the gap). That missed our marks, but beat predicting no change between like cases. Against 24 measured levels of transition metals placed likewise, HSE06 was 0.18 eV off on average (13% of the gap). That passed our check. Against 9 measured levels in insulators, which are less surely assigned, HSE06 gave a value for 7, and was 0.54 eV off on average (8% of the insulator's calculated gap), mostly too low. That missed our marks, but beat predicting no change between like cases. Against 36 measured valence offsets at insulators, HSE06 was 0.73 eV off on average (36% of their size), mostly too low. That missed our marks, but beat predicting no change between like cases. HSE06's isotropic hyperfine couplings were a median of 22% from 9 measured ones. That missed our marks, but beat predicting no change between like cases. On HfO₂ on GaAs(110): Its faces' As was allowed to bond to the film's metal but not to O, which sets a large dipole. One As atom there is threefold. In HSE06 the film's bands, and probably its defects' levels with them, lie 1.1 eV lower against the channel than on a cation-terminated (001) face, and the barrier for electrons is 1.0 eV in place of 2.1."], "members": [{"member": "7.1 Å into the GaAs from interface 1, the upper (110) face of GaAs under HfO₂ (at As57, which was bonded to four Ga)", "note": "In HSE06's charge −2 and −3 a neighbouring Ga has moved into the vacant site and left its own, which makes another defect. So a level between such a charge and another joins two different defects. In charge −2 the atoms ended in different forms in HSE06 and r²SCAN, so part of their difference is one of structure.", "HSE06": 5.51, "HISS": 6.53, "r²SCAN": 4.9}, {"member": "5.0 Å into the GaAs from interface 1, the upper (110) face of GaAs under HfO₂ (at As62, which was bonded to four Ga)", "note": "In HSE06's charge −2 and −3 a neighbouring Ga has moved into the vacant site and left its own, which makes another defect. So a level between such a charge and another joins two different defects.", "HSE06": 5.55, "HISS": 6.51, "r²SCAN": 4.93}, {"member": "3.1 Å into the GaAs from interface 1, the upper (110) face of GaAs under HfO₂ (at As77, which was bonded to four Ga)", "note": "In HSE06's charge −3 a neighbouring Ga has moved into the vacant site and left its own, which makes another defect. So a level between such a charge and another joins two different defects. In HSE06's charge +1, 0, −1 and −2 one of the stack's own H atoms has left its bond (As93–H101), which makes another defect. Its energy and levels include that reaction. A cell of twice the area moves HSE06's energy of charge −3 by +0.23 eV, so the values aren't converged to better than that.", "HSE06": 4.24, "HISS": 5.2, "r²SCAN": 3.74}, {"member": "0.9 Å into the GaAs from interface 1, the upper (110) face of GaAs under HfO₂ (at As87, which was bonded to three Ga and one Hf)", "note": "In HSE06's charge −2 and −3 a neighbouring Ga has moved into the vacant site and left its own, which makes another defect. So a level between such a charge and another joins two different defects. In HSE06's charge +1, 0, −1, −2 and −3 the stack has rebonded well beyond the defect, and an atom over 5 Å away has moved by over 1 Å. Its energy and levels include that rearrangement. In HSE06's charge +1, 0, −1, −2 and −3 the atoms that have moved or rebonded reach nearly or right across the cell, so that form may need its own periodic images. ", "HSE06": 3.8, "HISS": 4.6, "r²SCAN": 3.33}], "agreement": {"margin": 0.05, "all methods": {"on_each_member's_sign": {"agree": 4, "disagree": 0}, "on_each_pair's_order": {"agree": 5, "disagree": 0, "too_close_to_tell": 1}}, "HISS against HSE06": {"on_each_member's_sign": {"agree": 4, "disagree": 0}, "on_each_pair's_order": {"agree": 5, "disagree": 0, "too_close_to_tell": 1}, "mean_difference": 0.935, "mean_absolute_difference_as_percent_of_the_mean_size": 19.6, "mean_absolute_difference_in_changes_between_members_as_percent_of_their_mean_size": 10.1}, "r²SCAN against HSE06": {"on_each_member's_sign": {"agree": 4, "disagree": 0}, "on_each_pair's_order": {"agree": 5, "disagree": 0, "too_close_to_tell": 1}, "mean_difference": -0.55, "mean_absolute_difference_as_percent_of_the_mean_size": 11.5, "mean_absolute_difference_in_changes_between_members_as_percent_of_their_mean_size": 8.6}}}, {"quantity": "the formation energy of charge −3, in eV, with atoms exchanged with their elements and the Fermi level at the valence edge of GaAs", "methods_and_checks": ["Plane-wave PAW DFT, with waves that fade out about a cutoff of 510 eV and end at 561, the one k-point (¼, ¼, ¼) and 0.01 eV of Gaussian smearing. The meta-GGA r²SCAN and the screened hybrid HSE06 each relaxed all the atoms, at a fixed lattice. Each cell is a periodic stack of 200 to 350 atoms or so, and a charge's images are corrected for in a model of layered dielectrics. Each charge has the lowest form that a search found near that site with the charge kept at the defect. Where a level lies outside the stack's gap, one of its charges is only metastable, and may lie several eV over a form that gives its carrier to the bands. A layer's band edges are calculated apart, in the same functional on a k-mesh, and lined up by the potential at its inner atoms. They are the bulk material's, and lack a thin layer's confinement, though a monolayer's are those of the lone sheet. A crystal's have r²SCAN's shift from spin–orbit coupling, which nothing else has, and a glass's lie in the tails of its bands. Against 10 measured levels of dangling bonds at Si and SiC under SiO₂, HSE06 was 0.58 eV off on average (28% of the gap). That failed our check, as it did no better between like cases than predicting no change. On Si its +1/0 levels were on average 0.31 eV too low (28%), and its 0/−1 levels 0.13 eV too high (12%). On SiC those of a C adatom over a second-layer C, which may not be the measured centre, were 2.01 eV too high (62%). Against 46 measured levels of main-group defects in bulk crystals, placed in the middle of such stacks' channels, HSE06 gave a value for 43, and was 0.13 eV off on average (7% of the gap). That missed our marks, but beat predicting no change between like cases. Against 24 measured levels of transition metals placed likewise, HSE06 was 0.18 eV off on average (13% of the gap). That passed our check. Against 9 measured levels in insulators, which are less surely assigned, HSE06 gave a value for 7, and was 0.54 eV off on average (8% of the insulator's calculated gap), mostly too low. That missed our marks, but beat predicting no change between like cases. Against 36 measured valence offsets at insulators, HSE06 was 0.73 eV off on average (36% of their size), mostly too low. That missed our marks, but beat predicting no change between like cases. HSE06's isotropic hyperfine couplings were a median of 22% from 9 measured ones. That missed our marks, but beat predicting no change between like cases. On HfO₂ on GaAs(110): Its faces' As was allowed to bond to the film's metal but not to O, which sets a large dipole. One As atom there is threefold. In HSE06 the film's bands, and probably its defects' levels with them, lie 1.1 eV lower against the channel than on a cation-terminated (001) face, and the barrier for electrons is 1.0 eV in place of 2.1."], "members": [{"member": "7.1 Å into the GaAs from interface 1, the upper (110) face of GaAs under HfO₂ (at As57, which was bonded to four Ga)", "note": "In HSE06's charge −2 and −3 a neighbouring Ga has moved into the vacant site and left its own, which makes another defect. So a level between such a charge and another joins two different defects. In charge −2 the atoms ended in different forms in HSE06 and r²SCAN, so part of their difference is one of structure.", "HSE06": 6.22, "HISS": 7.28, "r²SCAN": 5.4}, {"member": "5.0 Å into the GaAs from interface 1, the upper (110) face of GaAs under HfO₂ (at As62, which was bonded to four Ga)", "note": "In HSE06's charge −2 and −3 a neighbouring Ga has moved into the vacant site and left its own, which makes another defect. So a level between such a charge and another joins two different defects.", "HSE06": 6.24, "HISS": 7.3, "r²SCAN": 5.41}, {"member": "3.1 Å into the GaAs from interface 1, the upper (110) face of GaAs under HfO₂ (at As77, which was bonded to four Ga)", "note": "In HSE06's charge −3 a neighbouring Ga has moved into the vacant site and left its own, which makes another defect. So a level between such a charge and another joins two different defects. In HSE06's charge +1, 0, −1 and −2 one of the stack's own H atoms has left its bond (As93–H101), which makes another defect. Its energy and levels include that reaction. A cell of twice the area moves HSE06's energy of charge −3 by +0.23 eV, so the values aren't converged to better than that.", "HSE06": 5.12, "HISS": 6.16, "r²SCAN": 4.3}, {"member": "0.9 Å into the GaAs from interface 1, the upper (110) face of GaAs under HfO₂ (at As87, which was bonded to three Ga and one Hf)", "note": "In HSE06's charge −2 and −3 a neighbouring Ga has moved into the vacant site and left its own, which makes another defect. So a level between such a charge and another joins two different defects. In HSE06's charge +1, 0, −1, −2 and −3 the stack has rebonded well beyond the defect, and an atom over 5 Å away has moved by over 1 Å. Its energy and levels include that rearrangement. In HSE06's charge +1, 0, −1, −2 and −3 the atoms that have moved or rebonded reach nearly or right across the cell, so that form may need its own periodic images. ", "HSE06": 4.75, "HISS": 5.74, "r²SCAN": 4.02}], "agreement": {"margin": 0.05, "all methods": {"on_each_member's_sign": {"agree": 4, "disagree": 0}, "on_each_pair's_order": {"agree": 5, "disagree": 0, "too_close_to_tell": 1}}, "HISS against HSE06": {"on_each_member's_sign": {"agree": 4, "disagree": 0}, "on_each_pair's_order": {"agree": 5, "disagree": 0, "too_close_to_tell": 1}, "mean_difference": 1.04, "mean_absolute_difference_as_percent_of_the_mean_size": 18.6, "mean_absolute_difference_in_changes_between_members_as_percent_of_their_mean_size": 4.1}, "r²SCAN against HSE06": {"on_each_member's_sign": {"agree": 4, "disagree": 0}, "on_each_pair's_order": {"agree": 5, "disagree": 0, "too_close_to_tell": 1}, "mean_difference": -0.8, "mean_absolute_difference_as_percent_of_the_mean_size": 14.3, "mean_absolute_difference_in_changes_between_members_as_percent_of_their_mean_size": 5.4}}}]}